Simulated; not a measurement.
{"formula": "Pt4AuP", "space_group": "C2/c", "property": "Bader charges", "method": {"name": "r²SCAN, with Bader's analysis of the density", "program": "our DFT code", "known_error": "In our tests on over 100 crystals, our DFT code's and VASP's mean charges of an element differed by 0.01 e in the median, and by about 0.3 e at most, in perchlorates, where our DFT code's match a calculation with all the electrons."}, "notes": ["A Bader charge is not an oxidation state: in a salt it's usually smaller, and in an alloy it also counts how the atoms share the space.", "Our own script averages the atoms' charges, and gives any maximum of the density on a bond between two like atoms of a non-metal or metalloid to those atoms.", "Electrons between the atoms, as in an electride, count as an atom's unless the density has a maximum there.", "The values leave out spin–orbit coupling."], "structure": {"cell": {"a": 12.821, "b": 5.698, "c": 5.355, "beta": 97.03}, "sites": [["Pt", "8f", 0.0959, 0.0525, 0.9251], ["Pt", "8f", 0.1801, 0.3952, 0.6064], ["Au", "4e", 0, 0.3837, 0.25], ["P", "4c", 0.25, 0.25, 0]], "relaxed_in": "r²SCAN", "starting_structure": "a calculated one from the Alexandria database"}, "values": {"mean_charges_e": {"Pt": -0.14, "Au": 0.0, "P": 0.57}, "mean_basin_volumes_Å3": {"Pt": 17.2, "Au": 18.1, "P": 10.3}}, "ground_state": {"method": "r²SCAN", "program": "our DFT code", "energy_above_hull_meV_per_atom": 81, "magnetic_order": "none"}, "run_times": {"this_property": ["Our DFT code, r²SCAN single point with Bader charges (12 atoms, 480 k-points): 30 s on 16 vCPUs (Intel Xeon)."]}}